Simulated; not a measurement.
{"formula": "C34H28Cl4Cu2N2O8", "space_group": "P-1", "property": "Bader charges", "method": {"name": "r²SCAN+rVV10, with Bader's analysis of the density", "program": "our DFT code", "known_error": "In our tests on over 100 crystals, our DFT code's and VASP's mean charges of an element differed by 0.01 e in the median, and by about 0.3 e at most, in perchlorates, where our DFT code's match a calculation with all the electrons."}, "notes": ["Sites are numbered by element in the order of the structure's list, and are given only where an element's atoms differ by 0.05 e or more.", "A Bader charge is not an oxidation state: in a salt it's usually smaller, and in an alloy it also counts how the atoms share the space.", "Our own script averages the atoms' charges, and gives any maximum of the density on a bond between two like atoms of a non-metal or metalloid to those atoms.", "The remaining notes are on the crystal's structure and ground state.", "r²SCAN binds monovalent Cu in oxides too weakly against divalent Cu and the metal, by about 0.1 eV for each Cu atom in our test against measurement. So it makes Cu₂O unstable against CuO and Cu, though the real one is stable.", "Without a U, the gap in r²SCAN+rVV10 of a compound with moments on an open d shell can be several times too narrow.", "r²SCAN+rVV10 can choose the wrong magnetic order, or give one to a crystal that really has none."], "values": {"mean_charges_e": {"N": -1.3, "H": 0.08, "Cu": 1.2, "C": 0.25, "O": -1.21, "Cl": -0.24}, "charges_of_unlike_sites_e": {"H1": 0.09, "H2": 0.1, "H3": 0.07, "H4": 0.05, "H5": 0.04, "H6": 0.13, "H7": 0.07, "H8": 0.12, "H9": 0.07, "H10": 0.13, "H11": 0.08, "H12": 0.06, "H13": 0.07, "H14": 0.08, "C1": 0.57, "C2": -0.04, "C3": 0.57, "C4": -0.04, "C5": -0.06, "C6": -0.04, "C7": -0.04, "C8": 0.22, "C9": -0.03, "C10": -0.04, "C11": -0.04, "C12": -0.02, "C13": 1.68, "C14": -0.04, "C15": -0.04, "C16": 1.68, "C17": -0.03}, "mean_basin_volumes_Å3": {"N": 12.9, "H": 6.4, "Cu": 9.1, "C": 10.2, "O": 15.0, "Cl": 31.1}}, "structure": {"cell": {"a": 9.615, "b": 9.602, "c": 10.558, "alpha": 91.33, "beta": 82.88, "gamma": 60.21}, "sites": [["N", "2i", 0.146, 0.4972, 0.4913], ["H", "2i", 0.0449, 0.7792, 0.7231], ["H", "2i", 0.051, 0.6821, 0.3748], ["H", "2i", 0.0605, 0.9733, 0.389], ["H", "2i", 0.0658, 0.6504, 0.113], ["H", "2i", 0.1336, 0.3329, 0.2096], ["H", "2i", 0.1566, 0.0849, 0.9685], ["H", "2i", 0.1549, 0.5866, 0.8775], ["H", "2i", 0.2155, 0.3139, 0.6104], ["H", "2i", 0.2062, 0.7448, 0.2436], ["H", "2i", 0.3703, 0.9786, 0.9056], ["H", "2i", 0.4076, 0.2102, 0.2724], ["H", "2i", 0.4352, 0.7712, 0.1408], ["H", "2i", 0.4652, 0.3104, 0.0924], ["H", "2i", 0.5129, 0.9602, 0.3818], ["Cu", "2i", 0.3726, 0.4951, 0.4906], ["C", "2i", 0.0281, 0.6, 0.4302], ["C", "2i", 0.0785, 0.1621, 0.2969], ["C", "2i", 0.1184, 0.3972, 0.5615], ["C", "2i", 0.1367, 1.0243, 0.3614], ["C", "2i", 0.1782, 0.2257, 0.2607], ["C", "2i", 0.1653, 0.664, 0.0676], ["C", "2i", 0.2154, 0.6269, 0.9363], ["C", "2i", 0.2504, 0.0734, 0.893], ["C", "2i", 0.2436, 0.7171, 0.1409], ["C", "2i", 0.2948, 0.9489, 0.3894], ["C", "2i", 0.3336, 0.1551, 0.2933], ["C", "2i", 0.3483, 0.637, 0.8783], ["C", "2i", 0.365, 0.7899, 0.4435], ["C", "2i", 0.3738, 0.7306, 0.0832], ["C", "2i", 0.3918, 0.0169, 0.3572], ["C", "2i", 0.407, 0.5875, 0.7386], ["C", "2i", 0.4283, 0.6876, 0.9525], ["O", "2i", 0.2797, 0.7227, 0.4544], ["O", "2i", 0.3179, 0.5599, 0.6759], ["O", "2i", 0.4589, 0.4252, 0.3073], ["O", "2i", 0.4928, 0.2698, 0.5301], ["Cl", "2i", 0.209, 0.0243, 0.7441], ["Cl", "2i", 0.2511, 0.2584, 0.8972]], "relaxed_in": "r²SCAN+rVV10", "starting_structure": "a measured one from the Crystallography Open Database"}, "ground_state": {"method": "r²SCAN+rVV10", "program": "our DFT code", "energy_above_hull_meV_per_atom": 253, "magnetic_order": "antiferromagnetic"}, "notes_on_the_results": {"notes": ["The basins leave out 2% of the cell, where the density is under 0.001 electrons per bohr³.", "The remaining notes are on the crystal's structure and ground state.", "Its volume ends 9% smaller than in the measured structure from which it began. The calculation leaves out thermal and zero-point expansion."]}, "run_times": {"this_property": ["Our DFT code, r²SCAN+rVV10 single point with Bader charges (78 atoms, 48 k-points, spin-polarised): 4.0 min on 16 vCPUs (AMD EPYC)."]}}